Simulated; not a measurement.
{"step": "HCHO* → CH2* + O*", "face": "Ru(10-15)", "about": "Part of a network of reactions for the thermal atomic layer deposition of Ru on itself. The slab was cut from the crystal at rev-vdW-DF2's lattice (a = 2.711, c = 4.276 Å), and is 7.2 Å thick, with its lowest 50% of atoms held. It has narrow (0001) terraces, between steps of both close-packed sorts. In rev-vdW-DF2's tests of this slab with Cl, CO and an adatom, a finer k-mesh than the energies' moved an energy of adsorption by up to 0.01 eV (0.6%), a wider cell (where the site was the same) by 0.01 eV (0.6%), and more held layers by 0.13 eV (7.0%), where the percentages are of those energies' mean size.", "method": "Plane-wave PAW DFT in our DFT code. rev-vdW-DF2 made the structures and vibrations, from starts that learned potentials proposed, and r²SCAN+rVV10, optB88-vdW and RPBE are single points on those structures. optB88-vdW is close kin to rev-vdW-DF2, so their agreement shows little, and RPBE has no dispersion, so it binds large fragments too weakly. A star marks what is adsorbed. Each fragment is alone in its cell on a clean face, where a film that grows is crowded and rough. Energies are electronic, with no zero-point energy unless they say so. The slab is Ru80, with its lowest 40 atoms held, in a cell of 1.35 nm² by 22.5 Å, with a dipole correction. Its k-mesh is 2×2 shifted for structures and 3×3 for energies, which are extrapolated from a Gaussian smearing of 0.2 eV. Each energy had a search for lower electronic states. rev-vdW-DF2's also tested for a magnet, and the other methods have spin only where it found one. Wavenumbers are with the slab held still, so by the reduced mass the stretch of a bond to one of its atoms is too low, by up to about half where that atom is much the lighter. Reactants and products are each at their lowest found, and apart, from runs that aren't among those timed here. Free molecules and solids were relaxed in rev-vdW-DF2 too, in cells and meshes of their own, and each method has one cutoff for them and the slab. Atoms count as bonded within 1.22 times the sum of their covalent radii plus 0.1 Å, and hollows of different stacking aren't told apart.", "search": "The learned potential PET-MAD began 18 scans and 40 guesses with the bonds half made, and refined the lowest, which it also tried at 24 other places. Another learned potential climbed from 32 copies of the lowest tops. DFT tried 3 of the lowest paths, and a lower one may exist. Moves between sites and conformers are taken to be faster than the step. One calculator jumped between all these structures, which is the likely cause of any warning on its trajectory's energy.", "known_errors": ["Against 15 barriers of small molecules on Ru, Rh, Ir and NiAl, derived from measurements (three are those of functionals that match molecular beams, one of them RPBE), the mean absolute error was 0.41 eV (46% of the mean size) in rev-vdW-DF2, 0.50 (55%) in r²SCAN+rVV10, 0.35 (39%) in optB88-vdW and 0.16 (18%) in RPBE. On average rev-vdW-DF2 put the 7 from the gas 0.56 eV (77%) too low, the 5 splittings on the surface 0.29 eV (31%) too low and the 3 recombinations 0.28 eV (22%) too high. In rev-vdW-DF2, 29 differences between them of over 0.2 eV (0.87 on average) were 58% off, and 86% had the right sign. So rev-vdW-DF2 missed our pass mark (0.2 eV and 25%, with differences under 50% off and 85% right in sign). RPBE met it. Trends between faces are barely tested. No measured case had a halogen, a precursor or a large ligand, or was on Mo or a silicide.", "A random 162 steps were searched again on PET-MAD alone, about three times as hard and from another seed. In rev-vdW-DF2 its top was over 0.1 eV lower (about 14% of a typical barrier) in 24, and that much higher in 11. Only 10 of the lower ones were converged saddles that lead to the products, and those were at most 0.5 eV lower.", "As a test of the program alone, VASP made r²SCAN+rVV10 single points on the same structures for 1099 steps of smaller fragments without spin. Its barriers differed from our DFT code's by a mean 0.004 eV (0.6% of their mean size), and by at most 0.03."], "outcome": "The top is a saddle that was converged on DFT's forces, with a negative curvature along its mode. DFT relaxations from its two sides gave the structures before and after it. Those could stop at 0.05 eV/Å, so either may be a shelf and no true minimum.", "top_above_the_reactants_eV": {"rev-vdW-DF2": 0.74, "r²SCAN+rVV10": 0.78, "optB88-vdW": 0.78, "RPBE": 1.02, "range": "0.28 eV, 34% of their mean size (0.04 eV without RPBE)"}, "top_above_the_free_molecule_eV": {"rev-vdW-DF2": -1.08, "r²SCAN+rVV10": -1.28, "optB88-vdW": -1.01, "RPBE": -0.18, "range": "1.10 eV, 124% of their mean size (0.27 eV without RPBE)", "signs": "agree"}, "reaction_energy_eV": {"rev-vdW-DF2": -0.94, "r²SCAN+rVV10": -1.07, "optB88-vdW": -0.84, "RPBE": -0.78, "range": "0.29 eV, 32% of their mean size (0.23 eV without RPBE)", "signs": "agree"}, "rates": {"about": "By transition-state theory, at kT/h over the highest in free energy of the top and the two sides, with no tunnelling, diffusion or count of equivalent paths. Where two fragments meet, a constant is per site, and is to be multiplied by both coverages. The adsorbate's atoms vibrate harmonically on a rigid slab, with imaginary modes and those under 50 cm⁻¹ raised to that, which understates the entropy of what is loosely bound.", "°C": [200, 300, 400], "forward": {"rev-vdW-DF2_zero_point_change_to_the_top_eV": -0.08, "rev-vdW-DF2_prefactor_over_the_top_at_300_°C_per_s": "2.8e+12", "log10_rate_constant_per_s": {"rev-vdW-DF2": [5.3, 6.6, 7.5], "r²SCAN+rVV10": [4.9, 6.3, 7.2], "optB88-vdW": [4.9, 6.3, 7.2], "RPBE": [2.4, 4.2, 5.4], "range": [2.9, 2.4, 2.1], "range_without_RPBE": [0.4, 0.3, 0.3]}}, "backward": {"rev-vdW-DF2_zero_point_change_to_the_top_eV": 0.02, "rev-vdW-DF2_prefactor_over_the_top_at_300_°C_per_s": "7.0e+12", "log10_rate_constant_per_s": {"rev-vdW-DF2": [-5.3, -2.1, 0.1], "r²SCAN+rVV10": [-7.0, -3.6, -1.1], "optB88-vdW": [-4.6, -1.5, 0.6], "RPBE": [-6.5, -3.1, -0.7], "range": [2.4, 2.1, 1.7], "range_without_RPBE": [2.4, 2.1, 1.7]}}, "from_the_gas": {"about": "Of an ideal gas that is trapped at every collision, and then either leaves or takes this step, on 15 sites a nm².", "collisions_per_site_and_s_at_10_Pa": [15000.0, 13000.0, 12000.0], "log10_chance_per_collision": {"rev-vdW-DF2": [0.0, 0.0, 0.0], "r²SCAN+rVV10": [0.0, 0.0, 0.0], "optB88-vdW": [0.0, 0.0, 0.0], "RPBE": [-2.2, -2.4, -2.6], "range": [2.2, 2.4, 2.6], "range_without_RPBE": [0.0, 0.0, 0.0]}}}, "in_rev-vdW-DF2": {"apart": {"HCHO*": "C to 1 Ru; O to 1 Ru", "CH2*": "C to 3 Ru; H to 1 Ru", "O*": "O to 2 Ru"}, "along_the_path": {"before": {"eV_against_the_top_on_the_structures_mesh": -0.5, "parting_C1–O4_Å": 1.42, "bonded": "C to 1 Ru; O to 2 Ru"}, "top": {"eV_against_the_top_on_the_structures_mesh": 0.0, "parting_C1–O4_Å": 1.94, "bonded": "C to 2 Ru; O to 2 Ru"}, "after": {"eV_against_the_top_on_the_structures_mesh": -1.06, "parting_C1–O4_Å": 3.56, "bonded": "C to 3 Ru; H to 1 Ru; O to 2 Ru"}}, "at_the_top": {"bonds_to_the_slab_Å": {"C1–Ru(s)": [2.04, 2.31], "O4–Ru(s)": [1.98, 2.03]}, "own_bonds_Å": {"C1–H2": 1.14, "C1–H3": 1.1}, "bader_charge_e": -0.91, "bader_charges_e": {"C1": -0.21, "H2": 0.04, "H3": 0.07, "O4": -0.81}, "work_function_eV": {"clean": 4.87, "with_it": 4.86}, "d_band_centre_of_the_bonded_atoms_when_clean_eV": -1.43, "largest_move_of_a_slab_atom_Å": 0.1, "wavenumbers_cm-1": "471i 187 213 290 459 495 599 746 954 1307 2536 3005", "structure_Å": "C1 0.00 0.00 0.53; H2 -0.44 -0.97 0.92; H3 -0.06 0.74 1.34; O4 1.78 -0.57 1.01; Ru(s) 0.38 0.56 -1.40; Ru(s) -1.66 -1.03 -0.72; Ru(s) 2.68 0.79 -0.11; Ru(s) 2.91 -1.86 -0.07"}}, "notes": ["No barrier was sought between the gas and its adsorbed state."], "run_times": ["a search for a fragment's poses with the learned potential PET-MAD (84 atoms): 333 s on 16 vCPUs (Intel Xeon).", "a search for a step's saddles with the learned potential PET-MAD (84 atoms): 1,748 s on 16 vCPUs (AMD EPYC).", "rev-vdW-DF2 search for a saddle and its ends in our DFT code, with the learned potential PET-MAD choosing the steps (84 atoms): 1,293 s on 16 vCPUs (AMD EPYC).", "rev-vdW-DF2 relaxation of a slab in our DFT code (80 atoms): 45 s on 16 vCPUs (AMD EPYC).", "rev-vdW-DF2 single point on a slab in our DFT code, with a search for lower electronic states, 3 runs (80 to 84 atoms): 29 to 411 s each on 16 vCPUs (AMD EPYC).", "r²SCAN+rVV10 single point on a slab in our DFT code, with a search for lower electronic states, 2 runs (80 to 84 atoms): 156 to 208 s each on 16 vCPUs (AMD EPYC).", "optB88-vdW single point on a slab in our DFT code, with a search for lower electronic states, 2 runs (80 to 84 atoms): 53 to 54 s each on 16 vCPUs (AMD EPYC).", "RPBE single point on a slab in our DFT code, with a search for lower electronic states, 2 runs (80 to 84 atoms): 37 to 45 s each on 16 vCPUs (AMD EPYC).", "searches for saddles and their ends with a learned potential, and not DFT (84 atoms): 13 s on one shared H100.", "rev-vdW-DF2 force constants of an adsorbate by finite differences in our DFT code (84 atoms): 537 s on 16 vCPUs (AMD EPYC)."]}